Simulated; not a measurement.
{"formula": "InAs", "space_group": "F-43m", "property": "a dopant's or impurity's charge states, levels and formation energy", "of": {"defect": "Pb on In's site"}, "series": ["Guests on In's site in InAs (F-43m)", "Pb on In's site in different crystals"], "results": {"r²SCAN+rVV10": {"method": {"name": "r²SCAN+rVV10 supercell at one k-point, searched from several starting structures in PBEsol, corrected for its size, and set against HSE06's band edges, with the energies of the states that are stable or nearly so from a larger supercell of 128 atoms at four k-points", "program": "VASP 6.6.1 for the supercells and the alignment of the band edges, and our DFT code for the host's permittivities, gap in HSE06 and competing phases, with our own scripts for the search, the relaxations and the size correction", "known_error": "As it's run here, 16 levels of single donors were 0.12 eV from measured ones on average, or 39% of their mean depth. It gave no value for 4 more, which may be the harder ones. For impurities of all sorts it missed our pass mark in Ge, since it lacked over a fifth of the levels and it often mistook the change from one guest to another: 29 levels were 24% of the gap off on average, and mostly too high. The tests of the method as it's run here weren't blind: the calculation, and our rules for which values count, were refined after results on those cases had been seen, though nothing was fitted to them. With earlier builds and no larger supercell, a blind test missed our pass mark on 20 donors, whose depths were 0.15 eV from measured ones on average (75% of the mean depth). Formation energies were checked only for 8 interstitial 3d metals in Si, and were 0.43 eV (16%) from measured ones on average, and mostly too low.", "formation_energies": "They are VASP's, all shifted by under 0.01 eV, which is our DFT code's difference from it on single points at a charge of +1, each with its own elements. That is because VASP's PAW files here are lighter."}, "values": {"host_band_gap_in_HSE06_eV": 0.43, "stable_charges": [1, 0], "transition_levels": [{"charges": "+1/0", "rests_on": "a hydrogen-like model with r²SCAN's band mass", "above_valence_band_eV": 0.42, "below_conduction_band_eV": 0.0, "kind": "shallow donor"}], "formation_energy_with_fermi_level_at_valence_band_top_eV": {"+1": 0.07, "0": 0.49}, "formation_energy_with_fermi_level_in_mid_gap_eV": 0.28, "growth_for_these_energies": {"favours_the_defect": "most", "chemical_potentials_from_elements_at_0_K_eV": {"Pb": -0.17, "In": -0.72}, "in_equilibrium_with": ["elemental As", "solid Pb₃As₂ from Alexandria"]}}, "bader_charges": {"method": "Bader's partition of r²SCAN+rVV10's density in our DFT code, on VASP's structures and spins, in units of e. They are usually much smaller than formal charges.", "by_the_cell's_charge": {"+1": {"guest": 0.63, "atom_that_it_replaces": 0.84, "nearest_neighbours": [{"element": "As", "count": 4, "mean_charge": -0.72, "in_the_perfect_crystal": -0.84}]}}}, "second_code": {"method": "Our DFT code repeated the stable states in r²SCAN+rVV10 as single points on VASP's structures and spins, with its own PAW files and its own energies of the elements. It then searched each for a lower electronic state, with the spin free and the atoms held. The structures, the band edges, any change in a larger supercell and any hydrogen-like estimate are taken from the first calculation, so those aren't checked.", "formation_energy_from_the_elements_in_mid_gap": {"VASP_eV": 0.83, "dft_eV": 0.84, "difference_as_percent": 0.1}, "search_by_charge": {"+1": "It found no state more than 0.05 eV lower."}}}, "HSE06": {"method": {"name": "HSE06 supercell at one k-point, with the atoms relaxed from where r²SCAN+rVV10 left them after a search in PBEsol, and corrected for its size, with r²SCAN+rVV10's changes of energy in a larger supercell of 128 atoms at four k-points", "program": "Our DFT code, after the semilocal runs in VASP 6.6.1, with our own scripts for the search, the relaxations and the size correction", "known_error": "As it's run here, 19 levels of single donors were 0.10 eV from measured ones on average, or 32% of their mean depth. It gave no value for 1 more, which may be the harder ones. For impurities of all sorts it missed our pass mark in Ge, since it lacked over a fifth of the levels and it often mistook the change from one guest to another: 30 levels were 24% of the gap off on average, and mostly too high. The tests of the method as it's run here weren't blind: the calculation, and our rules for which values count, were refined after results on those cases had been seen, though nothing was fitted to them. With an earlier build of VASP, no larger supercell and the atoms held, a blind test missed our pass mark on 20 donors, whose depths were 0.13 eV from measured ones on average (59% of the mean depth)."}, "values": {"host_band_gap_eV": 0.43, "stable_charges": [1, 0], "transition_levels": [{"charges": "+1/0", "rests_on": "a hydrogen-like model with r²SCAN's band mass", "above_valence_band_eV": 0.43, "below_conduction_band_eV": 0.0, "kind": "shallow donor"}]}}, "DD-RSH-CAM": {"method": {"name": "DD-RSH-CAM supercell at one k-point, with the atoms relaxed from where r²SCAN+rVV10 left them after a search in PBEsol, and corrected for its size, with r²SCAN+rVV10's changes of energy in a larger supercell of 128 atoms at four k-points", "program": "Our DFT code, after the semilocal runs in VASP 6.6.1, with our own scripts for the search, the relaxations and the size correction", "known_error": "As it's run here, 20 levels of single donors were 0.15 eV from measured ones on average, or 50% of their mean depth, and mostly too deep. For impurities of all sorts it missed our pass mark in Ge, since it lacked over a fifth of the levels and it often mistook the change from one guest to another: 30 levels were 23% of the gap off on average, and mostly too high. The tests of the method as it's run here weren't blind: the calculation, and our rules for which values count, were refined after results on those cases had been seen, though nothing was fitted to them. With an earlier build of VASP, no larger supercell and the atoms held, a blind test missed our pass mark on 17 donors, whose depths were 0.19 eV from measured ones on average (79% of the mean depth)."}, "values": {"host_band_gap_eV": 0.53, "stable_charges": [1, 0], "transition_levels": [{"charges": "+1/0", "rests_on": "a hydrogen-like model with r²SCAN's band mass", "above_valence_band_eV": 0.53, "below_conduction_band_eV": 0.0, "kind": "shallow donor"}]}}}, "agreement": "The functionals r²SCAN+rVV10, HSE06 and DD-RSH-CAM agree that this defect can turn positive (a donor level), and that it is stable at a charge of +1 and 0. A level counts here however deep it is, and needn't dope the crystal. The one level that can be compared is (+1/0): r²SCAN+rVV10, HSE06 and DD-RSH-CAM make it shallow by the same hydrogen-like model, and differ by 2% of the gap. These results aren't independent: the hybrids start from r²SCAN+rVV10's structures and spins, or from each other's, and try no other charge, and r²SCAN+rVV10 takes HSE06's band edges.", "formation_energy_from_the_elements_in_mid_gap": {"about": "The guest comes from its element at 0 K, and any atom that it replaces returns to its own, so no compound limits their chemical potentials. The Fermi level is in the middle of HSE06's gap, and each method has its own lowest charge there. The elements have r²SCAN's structures and magnetic orders in each method, but for weak moments and moves worth under 0.05 eV, and any change that r²SCAN found in a larger supercell is added in each. Unless it's noted otherwise, the r²SCAN and rev-vdW-DF2 values are VASP's, shifted by our DFT code's difference from it on single points in r²SCAN. The HSE06 value comes from the same code and supercells as its levels, with no dispersion forces. The rev-vdW-DF2 value comes from single points in VASP on r²SCAN's structures and spins, at each charge within 0.5 eV of the lowest in r²SCAN. HSE06's and rev-vdW-DF2's formation energies haven't been checked against measurements.", "r²SCAN+rVV10": {"program": "VASP, shifted towards our DFT code", "charge": 1, "energy_eV": 0.84}, "HSE06": {"program": "our DFT code", "charge": 1, "energy_eV": 0.81, "by_charge_with_fermi_level_at_valence_band_top_eV": {"+1": 0.6}}, "rev-vdW-DF2": {"program": "VASP, shifted towards our DFT code", "charge": 1, "energy_eV": 0.72}, "agreement": {"on_the_sign": "they agree", "spread_eV": 0.12, "spread_as_percent_of_the_mean_size": 15}}, "explaining_quantities": {"about": "These are for the first supercell, and the charges that came out stable, except those whose energy is only an estimate. Each functional relaxes from the last one's structure, and stops once it's predicted to gain under 8 meV more (16 in r²SCAN, after its first step), so distances may be a few hundredths of an Å off its own minimum, or still the last one's. One k-point can split bonds that should be equal, by as much as 6% for a soft centre in a narrow gap, and so a splitting of that size doesn't show a real distortion. A guest's move off its site may be false too. Orbitals are Kohn–Sham ones at the supercell's one k-point, which misses the band edges, and count from that functional's own valence-band top with no correction for the cell's charge, so they aren't transition levels. The nearest atoms needn't all be bonded.", "host_band_edges_on_r²SCAN+rVV10's_structure_with_the_mean_potentials_aligned": {"r²SCAN+rVV10": {"valence_band_top_eV": 0.0, "conduction_band_bottom_eV": 0.13}, "HSE06": {"valence_band_top_eV": -0.16, "conduction_band_bottom_eV": 0.26}}, "host_static_permittivity_in_HSE06_principal_values": [14.7, 14.7, 14.7], "r²SCAN+rVV10": {"moments_and_shares": "within VASP's atomic spheres", "nearest_atoms_of_the_replaced_atom_Å": {"As": [2.63, 2.63, 2.64, 2.64]}, "by_charge": {"+1": {"no_atom_moved_in_this_functional": true, "nearest_atoms_Å": {"As": [2.71, 2.71, 2.71, 2.71]}, "guest_off_its_site_Å": 0.05, "largest_move_of_a_host_atom_Å": 0.12, "the_cell's_moment_μB": 0, "highest_filled_orbital": {"eV": -0.14, "percent_on_the_guest": 0}, "lowest_empty_orbital": {"eV": 0.92, "percent_on_the_guest": 20}}}}, "HSE06": {"moments_and_shares": "Hirshfeld's and Voronoi's, in our DFT code", "nearest_atoms_of_the_replaced_atom_Å": {"As": [2.63, 2.63, 2.64, 2.64]}, "by_charge": {"+1": {"no_atom_moved_in_this_functional": true, "nearest_atoms_Å": {"As": [2.71, 2.71, 2.71, 2.71]}, "guest_off_its_site_Å": 0.05, "largest_move_of_a_host_atom_Å": 0.12, "the_cell's_moment_μB": 0, "highest_filled_orbital": {"eV": -0.2, "percent_on_the_guest": 1}, "lowest_empty_orbital": {"eV": 1.33, "percent_on_the_guest": 14}}}}, "DD-RSH-CAM": {"moments_and_shares": "Hirshfeld's and Voronoi's, in our DFT code", "nearest_atoms_of_the_replaced_atom_Å": {"As": [2.63, 2.63, 2.64, 2.64]}, "by_charge": {"+1": {"no_atom_moved_in_this_functional": true, "nearest_atoms_Å": {"As": [2.71, 2.71, 2.71, 2.71]}, "guest_off_its_site_Å": 0.05, "largest_move_of_a_host_atom_Å": 0.12, "the_cell's_moment_μB": 0, "highest_filled_orbital": {"eV": -0.19, "percent_on_the_guest": 1}, "lowest_empty_orbital": {"eV": 1.41, "percent_on_the_guest": 14}}}}}, "structure": {"host": {"relaxed_in": "r²SCAN+rVV10", "relaxed_by": "our DFT code", "cell": {"a": 6.082}, "sites": [["In", "4a", 0, 0, 0], ["As", "4c", 0.25, 0.25, 0.25]], "starting_structure": "a measured one from the Crystallography Open Database"}, "defect_in_r²SCAN+rVV10": {"supercell_vectors_Å": [[9.123, 0.0, -9.123], [0.0, 9.123, -9.123], [9.123, 9.123, 0.0]], "the_16_nearest_atoms_from_the_guest_by_charge_Å": {"+1": [["As", -1.55, -1.6, 1.54], ["As", 1.53, -1.6, -1.55], ["As", -1.59, 1.52, -1.59], ["As", 1.58, 1.53, 1.59], ["In", 3.07, 3.03, -0.03], ["In", -0.03, 3.03, 3.07], ["In", 0.02, 3.02, -3.08], ["In", -3.08, 3.02, 0.02], ["In", 3.05, -0.02, -3.06], ["In", -3.06, -0.02, 3.05], ["In", -3.07, -0.09, -3.07], ["In", 3.07, -0.09, 3.07], ["In", 3.04, -3.1, 0.03], ["In", -3.05, -3.1, -0.04], ["In", 0.03, -3.1, 3.05], ["In", -0.04, -3.1, -3.06]]}}}, "notes": {"on all the methods": ["Charges from +1 to −1 were calculated, in a supercell of 54 atoms whose images lie 12.9 Å apart. There, at one mean-value k-point, away from Γ, VASP relaxed 20 defect structures with PBEsol, and then, with r²SCAN+rVV10, the best at each charge that the defect held. A relaxation stops, often at its first step in the second functional, once it is predicted to gain under 4 meV more in the first or 8 meV in the second (16 after its first step), and that gain is counted. One that runs out of steps may have up to 50 meV left. The size correction (after Kumagai and Oba) uses a static permittivity of 14.7, from our DFT code's perturbation theory with HSE06. Of the structures in PBEsol, 8 began from random distortions, at charges of +1 and 0. Where PBEsol left other forms near the best there, the lowest few were relaxed in r²SCAN+rVV10 too. Last, one in PBEsol began from the best structure of a nearby charge. That stage found no clearly lower state that is counted.", "At a charge of +1, it has 4 As at 2.71 Å, where In had 4 As at 2.63 Å.", "Spin–orbit coupling is left out, and could move a level in the 6p shell of Pb by half an eV or more, though hardly one in its 6s shell.", "With so narrow a gap in r²SCAN the bands are far from parabolic, so the band mass is rough, and so is a shallow level's depth.", "Only the nearest neighbours are listed, so longer bonds may be left out.", "Every value leaves out spin–orbit coupling, which in r²SCAN+rVV10 narrows the host's gap by 0.11 eV (80%).", "The host was relaxed with its symmetry kept. On a coarser k-mesh that both codes took, VASP's gap with the supercell's PAW files differs from our DFT code's in HSE06 by −0.006 eV (−1.5%), and in DD-RSH-CAM by −0.042 eV (−7.8%). The conduction-band bottom is set by our DFT code's gap, so depths below it from VASP's cells would change by as much against VASP's own.", "DD-RSH-CAM's share of exact exchange comes from the electronic permittivity in HSE06, since r²SCAN nearly closes the gap, and wasn't made self-consistent. Fitted to the screening in the random-phase approximation on r²SCAN's bands, its inverse range is 1.17 Å⁻¹.", "Spin–orbit coupling closes the host's gap in r²SCAN, or nearly does, and may invert its bands, so that gap's change may understate how far the edges move.", "The search can still miss a lower structure. In 91 settled defects of a random sample, twelve further random starting structures at each charge that they held lowered the least energy at some Fermi level by over 0.1 eV in 11, in r²SCAN's first supercell. The median of those falls was 0.4 eV (17% of the gap), and the largest 1.9 eV. Counting unstable charges too, 27 of 424 states fell by over 0.1 eV. This record's values include no such further random structures.", "To scale any error here, 0.1 eV is 23% of this crystal's gap in HSE06. The tests and other runs of ours that the methods' notes cite mostly used earlier builds of the programs."], "on r²SCAN+rVV10": ["Aligned by the mean electrostatic potential, HSE06's valence-band top lies 0.16 eV below r²SCAN+rVV10's, and its conduction-band bottom 0.14 eV above r²SCAN+rVV10's, whose gap is 0.13 eV with the supercell's settings. Unless it is said below, a deep level stays put while those edges move, so its depth changes by that edge's shift.", "With r²SCAN+rVV10, VASP also relaxed the states that are stable or nearly so in a larger supercell, of 128 atoms whose images lie 17.2 Å apart, and corrected them likewise. That changed their energies by −0.01 eV at +1. In that cell they and the perfect crystal were last relaxed with four k-points in place of one, which by itself changed their energies by up to 0.01 eV. The results include those changes, while the structures are the first cell's. Any other charge takes the change of the nearest one that was repeated. Counting from the valence-band top, the first cell alone gave (+1/0) shallow, under 0.01 eV from the conduction-band bottom by a hydrogen-like model.", "The level (+1/0) is shallow: no deeper state of its electron was found by a search that began in PBEsol, and a hydrogen-like model with a calculated band mass of 0.046 free-electron masses binds it by under 0.01 eV.", "With the Fermi level at the valence-band top, the formation energy is 2.29 eV at a charge of −1. By these runs that charge is never stable, and in a larger cell the defect may not keep it.", "The chemical potentials rest on energies at 0 K in r²SCAN+rVV10, by our DFT code, of the elements, the host and any competing phases, each relaxed within its symmetry and searched for lower magnetic states in small cells. Those phases were picked from lists of known and predicted crystals by earlier calculations and learned potentials' estimates, so one may have been missed. Unmeasured cells that seem to be only the host with a little of the guest weren't counted.", "The potentials depend on a compound of which our lists have no measured structure. If it isn't really so stable, the defect would usually cost less."], "on HSE06": ["Our DFT code then relaxed the perfect cell and three of the defect's structures in HSE06, on the same lattice but without dispersion forces. The perfect cell's atoms hardly moved. The valence-band top is the perfect cell's highest level, moved by HSE06's step from its k-point to the true top, and the gap of 0.4 eV is HSE06's by our DFT code.", "At each structure's end our DFT code searched for a lower electronic state, with the net spin free. The atoms were held in that search, so it can miss a state that is lower only once they have moved. For the states that count it found none more than 0.03 eV lower.", "With r²SCAN+rVV10, VASP also relaxed the states that are stable or nearly so in a larger supercell, of 128 atoms whose images lie 17.2 Å apart, and corrected them likewise. That changed their energies by −0.01 eV at +1. In that cell they and the perfect crystal were last relaxed with four k-points in place of one, which by itself changed their energies by up to 0.01 eV. HSE06 wasn't run in that cell, and its energies at those charges are given the same changes. Any other charge takes the change of the nearest one that was repeated.", "As the Fermi level rises through the gap, the defect's charge goes from +1 to 0. (+1/0) is shallow: no deeper state of its electron was found, and a hydrogen-like model with a calculated band mass of 0.046 free-electron masses binds it by under 0.01 eV. No negative state was found to be stable in the gap.", "Counting from the valence-band top, the study from r²SCAN+rVV10's energies, in the same gap, has (+1/0) shallow, under 0.01 eV from the conduction-band bottom by a hydrogen-like model.", "The defect's own relaxation in HSE06 gained 0.00 eV at +1, 0.00 eV at 0 and 0.01 eV at −1.", "A shallow level's depth isn't the hybrid's own, since the model takes the mass and permittivity that the study in r²SCAN used."], "on DD-RSH-CAM": ["Our DFT code then relaxed the perfect cell and three of the defect's structures in DD-RSH-CAM, on the same lattice but without dispersion forces. The perfect cell's atoms hardly moved. The valence-band top is the perfect cell's highest level, moved by DD-RSH-CAM's step from its k-point to the true top, and the gap of 0.5 eV is DD-RSH-CAM's by our DFT code. DD-RSH-CAM's share of exact exchange falls from 100% at short range to 8% at long range, which is the inverse of the crystal's electronic permittivity, and is half way between at 0.4 Å.", "At each structure's end our DFT code searched for a lower electronic state, with the net spin free. The atoms were held in that search, so it can miss a state that is lower only once they have moved. For the states that count it found none more than 0.03 eV lower.", "With r²SCAN+rVV10, VASP also relaxed the states that are stable or nearly so in a larger supercell, of 128 atoms whose images lie 17.2 Å apart, and corrected them likewise. That changed their energies by −0.01 eV at +1. In that cell they and the perfect crystal were last relaxed with four k-points in place of one, which by itself changed their energies by up to 0.01 eV. DD-RSH-CAM wasn't run in that cell, and its energies at those charges are given the same changes. Any other charge takes the change of the nearest one that was repeated.", "As the Fermi level rises through the gap, the defect's charge goes from +1 to 0. (+1/0) is shallow: no deeper state of its electron was found, and a hydrogen-like model with a calculated band mass of 0.046 free-electron masses binds it by under 0.01 eV. No negative state was found to be stable in the gap.", "Counting from the valence-band top, the study from r²SCAN+rVV10's energies, in HSE06's gap of 0.4 eV, has (+1/0) shallow, under 0.01 eV from the conduction-band bottom by a hydrogen-like model.", "The defect's own relaxation in DD-RSH-CAM gained 0.00 eV at +1, 0.00 eV at 0 and 0.01 eV at −1.", "A shallow level's depth isn't the hybrid's own, since the model takes the mass and permittivity that the study in r²SCAN used."]}, "run_times": ["HSE06 single point, with a search for lower states, in our DFT code (54 atoms): 255 s on 8 vCPUs (AMD EPYC).", "HSE06 relaxation, with a search for lower states, in our DFT code (54 atoms): 146 s on 8 vCPUs (AMD EPYC).", "HSE06 band edges of the host in our DFT code (2 atoms): 5 s on 16 vCPUs (AMD EPYC).", "HSE06 relaxation, with a search for lower states, in our DFT code, 3 runs (54 atoms): 12 to 20 s each on one H200.", "DD-RSH-CAM single point, with a search for lower states, in our DFT code (54 atoms): 230 s on 8 vCPUs (AMD EPYC).", "DD-RSH-CAM relaxation, with a search for lower states, in our DFT code (54 atoms): 110 s on 8 vCPUs (AMD EPYC).", "DD-RSH-CAM band edges of the host in our DFT code (2 atoms): 8 s on 16 vCPUs (AMD EPYC).", "DD-RSH-CAM relaxation, with a search for lower states, in our DFT code, 3 runs (54 atoms): 16 to 23 s each on one H200.", "HSE06 single point of a reference in our DFT code, 2 runs (1 atoms): 15 s each on 8 vCPUs (AMD EPYC).", "r²SCAN+rVV10 single point, with a search for lower states, in our DFT code, 2 runs (54 atoms): 40 to 44 s each on 8 vCPUs (AMD EPYC).", "r²SCAN+rVV10 single point of a reference in our DFT code, 2 runs (1 atoms): 3 s each on 8 vCPUs (AMD EPYC)."]}